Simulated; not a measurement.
{"formula": "KTl2AsBr6", "space_group": "R-3", "property": "relaxed structure and formation energy", "method": {"name": "r²SCAN+rVV10", "program": "our DFT code"}, "notes": ["The values with spin–orbit coupling rest on a further run, with no atom moved. All the others leave it out. In our tests on six compounds, our DFT code and VASP differed by 0.01 eV per atom on average in the coupling's effect on the formation energy.", "The hull is built from a list of measured and predicted phases of these elements, in the same method. Most of those were relaxed by a learned potential and then loosely by DFT, which in a few left the potential's cell as it was.", "Without spin–orbit coupling, which lowers free atoms of Tl, Pb, Bi and Po, the cohesive energy is too high.", "The formation energy is relative to bcc K, hcp Tl, grey As and solid Br₂.", "Our list of phases has no other structure of this formula, so none was compared.", "Without spin–orbit coupling, the gap in r²SCAN+rVV10 of a halide of Tl or Pb is typically about 10% too narrow.", "With spin–orbit coupling a gap in r²SCAN+rVV10 is usually too narrow, so it needn't be nearer the real one than the gap without."], "structure": {"cell": {"a": 8.239, "c": 17.411}, "sites": [["K", "3a", 0, 0, 0], ["Tl", "6c", 0, 0, 0.2655], ["As", "3b", 0, 0, 0.5], ["Br", "18f", 0.0427, 0.2818, 0.5874]], "relaxed_in": "r²SCAN+rVV10", "before_relaxation": {"source": "a calculated one from the Alexandria database", "space_group": "R3", "cell": {"a": 8.075, "c": 20.075}, "sites": [["K", "3a", 0, 0, 0], ["Tl", "3a", 0, 0, 0.2104], ["Tl", "3a", 0, 0, 0.717], ["As", "3a", 0, 0, 0.5074], ["Br", "9b", 0.0359, 0.7534, 0.5879], ["Br", "9b", 0.0855, 0.3686, 0.1]]}}, "values": {"formation_energy_eV_per_atom": -0.933, "energy_above_hull_meV_per_atom": 46, "cohesive_energy_eV_per_atom": 2.69, "band_gap_eV": 3.14, "gap_is_direct": false, "least_direct_gap_eV": 3.32, "density_g_per_cm3": 4.88, "volume_Å3_per_atom": 34.12, "magnetic_order": "none", "formation_energy_with_spin_orbit_eV_per_atom": -0.895, "band_gap_with_spin_orbit_eV": 3.02, "least_direct_gap_with_spin_orbit_eV": 3.21, "dimensions_of_bonding": 3, "is_polar": false, "nearest_neighbours_Å": {"As–Br": 2.65, "K–Br": 3.18, "Tl–Br": 3.34}, "neighbours": {"K": "6 Br at 3.18 Å [KBr₆ octahedron, angles 77 to 103°]", "Tl": "6 Br (3 at 3.34 and 3 at 3.35 Å)", "As": "6 Br at 2.65 Å [AsBr₆ octahedron]", "Br": "1 As at 2.65 Å, 1 K at 3.18 Å and 2 Tl at 3.34 and 3.35 Å"}, "lowest_mixture_of_other_formulas": [{"formula": "K3As2Br9", "space_group": "P6_3/m", "share_of_atoms": 0.467, "formation_energy_eV_per_atom": -1.139, "structure_is_by_analogy": true}, {"formula": "Tl3AsBr6", "space_group": "P4_2/m", "share_of_atoms": 0.333, "formation_energy_eV_per_atom": -0.771, "structure_is_by_analogy": true}, {"formula": "TlBr", "space_group": "Pm-3m", "share_of_atoms": 0.2, "formation_energy_eV_per_atom": -0.954, "structure_is_from": "the Materials Project"}], "energy_above_that_mixture_meV_per_atom": 46}, "notes_on_the_results": {"notes": ["DFT reaches this structure both by itself and after a learned potential has taken the relaxation's first steps. No distortion of lower symmetry was looked for, except any that an order of spins or orbitals brings, so the crystal may be unstable against one.", "The crystal's relaxation began in space group R3 with 10 atoms in the primitive cell, and ended within 0.03 Å of the higher symmetry of space group R-3.", "Through its 6 Br, Tl shares a face with 1 As, edges with 3 Tl, and corners with 3 As. Through its 6 Br, As shares faces with 2 Tl, and corners with 6 Tl. That count leaves out K.", "No moments survive from a start with parallel spins.", "The band gap is indirect, from the zone-boundary point k = (0, 0, 1.5) to the zone-boundary point k = (0.5, 0, 0.5). The least direct gap lies at a point near k = (0.48, 0.07, 0.38). Here k is in the reciprocal axes of the conventional cell."], "on_the_method": {"known_error": "On compounds with a large volume per atom in our tests, it missed measured formation enthalpies by 0.06 eV per atom and volumes by 1.7% on average. Its competing phases and elements may have used any of our builds. Put on one zero, their energies agreed within 0.13 meV per atom in nine of ten, but about one magnetic run in fifty ended in another state."}}, "run_times": {"relaxation_and_ground_state": ["The learned potential PET-MAD, first guess at the structure, which DFT may not use (10 atoms): 13 s on 4 vCPUs (AMD EPYC).", "Our DFT code, r²SCAN+rVV10 single point, 3 runs (10 atoms, 3×3×3 k-mesh): from 7 s to 16 s (spin-polarised) on 4 vCPUs (Intel Xeon), summing to 39 s.", "Our DFT code, r²SCAN+rVV10 relaxation, 4 runs (10 atoms): from 9 s (3×3×3 k-mesh, 2 steps) to 28 s (3×3×3 k-mesh, 9 steps) on 4 vCPUs (Intel Xeon), summing to 78 s.", "Our DFT code, r²SCAN+rVV10 relaxation (10 atoms, 5×5×5 k-mesh, 2 steps): 9 s on 16 vCPUs (Intel Xeon).", "Our DFT code, r²SCAN+rVV10 single point with band energies (10 atoms, 3×3×3 k-mesh, bands at 48 k-points): 9 s on 16 vCPUs (Intel Xeon).", "Our DFT code, r²SCAN+rVV10 single point with band energies, 2 runs (10 atoms, 3×3×3 k-mesh): 14 s (bands at 15 k-points) and 16 s (bands at 26 k-points) on 4 vCPUs (Intel Xeon).", "Our DFT code, r²SCAN+rVV10+SOC single point with band energies, 2 runs (10 atoms, 3×3×3 k-mesh): 12 s (bands at 10 k-points) and 12 s (with a search for the band edges over many further k-points) on 16 vCPUs (Intel Xeon).", "Together these used 22 vCPU-minutes."]}}